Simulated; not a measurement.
{"formula": "Ca2Au4Ga3Sn", "space_group": "P-4m2", "property": "Mössbauer parameters", "of": {"nucleus": "197Au"}, "method": {"name": "r²SCAN", "program": "dft", "known_error": "Those of linear gold(I) were 11 to 38% too small, and those of square-planar gold(III) up to 1.9 mm/s off, most of all where the measured one is near zero."}, "notes": ["Spin–orbit coupling is left out, which can move the gradients at and beside Au and Sn. In our tests it moved some heavy elements' by next to nothing, and Bi's in Bi₂Se₃ by over half.", "Where the asymmetry is near 1, the signs and Vzz's axis say little.", "The line was fitted to shifts from −1.47 to +2.45 mm/s, so one outside that range may be further off."], "caution": "Some of these results are doubtful; see the notes after them.", "structure": {"cell": {"a": 4.417, "c": 10.877}, "sites": [["Ca", "2g", 0, 0.5, 0.2387], ["Au", "1a", 0, 0, 0], ["Au", "1b", 0.5, 0.5, 0], ["Au", "2g", 0, 0.5, 0.6486], ["Ga", "1c", 0.5, 0.5, 0.5], ["Ga", "2g", 0, 0.5, 0.8771], ["Sn", "1d", 0, 0, 0.5]], "relaxed_in": "r²SCAN", "starting_structure": "a calculated one from the Alexandria database"}, "values": {"sites": {"Au1": {"isomer_shift_mm_per_s": null, "quadrupole_splitting_mm_per_s": 0.61, "Vzz_1e21_V_per_m2": 5.78, "asymmetry": 0, "Vzz_axis": "along c"}, "Au2": {"isomer_shift_mm_per_s": null, "quadrupole_splitting_mm_per_s": 0.69, "Vzz_1e21_V_per_m2": 6.51, "asymmetry": 0, "Vzz_axis": "along c"}, "Au3": {"isomer_shift_mm_per_s": null, "quadrupole_splitting_mm_per_s": 0.84, "Vzz_1e21_V_per_m2": 6.87, "asymmetry": 0.99}}}, "ground_state": {"method": "r²SCAN", "program": "dft", "energy_above_hull_meV_per_atom": 16, "magnetic_order": "none"}, "notes_on_the_results": {"notes": ["The parameters are for atoms at rest. Velocities are for the γ ray of 77.3 keV. The splitting has the sign of eQVzz, for the ground level's tabulated quadrupole moment Q of +547 mb (Stone, IAEA, INDC(NDS)-0833, 2021). A site's number counts its element's sites in the structure's order.", "At Au1 the isomer shift comes out as +3.60 mm/s.", "At Au1, a coarser mesh of k-points changes the quadrupole splitting by 0.03 mm/s.", "At Au2 the isomer shift comes out as +3.62 mm/s.", "At Au2, a coarser mesh of k-points changes the quadrupole splitting by 0.05 mm/s.", "At Au3 the isomer shift comes out as +4.16 mm/s.", "At Au3, a coarser mesh of k-points changes the quadrupole splitting by 0.04 mm/s.", "At Au3 the asymmetry is so near 1 that the quadrupole splitting and Vzz have no sign.", "By Löwdin's projections in the DFT code, Au1's d orbitals hold 9.61 electrons, and dxy + dx²−y² − (dxz + dyz)/2 − dz² is 0.00, with z along the axis of Vzz; Au2's d orbitals hold 9.61 electrons, and dxy + dx²−y² − (dxz + dyz)/2 − dz² is 0.00, with z along the axis of Vzz; Au3's d orbitals hold 9.60 electrons, and dxy + dx²−y² − (dxz + dyz)/2 − dz² is −0.01, with z along the axis of Vzz. These counts move charge from anions to cations, so they compare only between sites with like neighbours, and to about 0.03 electron. A positive imbalance makes Vzz more positive, but uneven p orbitals, which aren't counted, often outweigh it.", "The isomer shift is against a source in Pt, from the density at the nucleus by a straight line that is fitted to the measured shifts of 12 sites. It misses those by nearly a fifth of their range, so the shift isn't given as a value."]}, "run_times": {"this_property": ["r²SCAN single point with electric field gradients (10 atoms, 1,960 k-points): 3.2 min on 4 vCPUs (Intel Xeon).", "r²SCAN single point with electric field gradients on a coarser k-mesh as a check (10 atoms, 800 k-points): 88 s on 4 vCPUs (Intel Xeon).", "r²SCAN single point (10 atoms, 384 k-points): 44 s on 4 vCPUs (AMD EPYC).", "Together these used 22 vCPU-minutes."]}}